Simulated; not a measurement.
{"formula": "Cu2CoGeSe4", "space_group": "I-42m", "property": "refractive index and optical absorption", "method": {"name": "r²SCAN by independent particles, moved to HSE06's gap, without excitons, local fields, phonons or spin–orbit coupling", "program": "dft", "known_error": "We have no test on magnets, and in our tests on 54 other crystals with direct gaps over 1.2 eV, it missed the refractive index measured below the gap by 3% on average."}, "notes": ["HSE06 can open a false gap in a magnetic chalcogenide, pnictide or intermetallic compound of V, Cr, Fe, Co or Ni that is really a metal, or make a real gap far too wide: in one of our tests three times the measured one.", "The onsets share the error of HSE06's gap. In our tests on 44 magnetic insulators of 3d metals, HSE06 missed the measured gap, mostly an edge of absorption, by 0.7 eV on average, and was usually too wide.", "The remaining notes are on the crystal's structure and ground state.", "r²SCAN can choose the wrong magnetic order, or give one to a crystal that really has none."], "caution": "Some of these results are doubtful; see the notes after them.", "structure": {"cell": {"a": 5.549, "c": 11.094}, "sites": [["Cu", "4d", 0, 0.5, 0.25], ["Co", "2a", 0, 0, 0], ["Ge", "2b", 0, 0, 0.5], ["Se", "8i", 0.2497, 0.2497, 0.1275]], "relaxed_in": "r²SCAN", "starting_structure": "a calculated one from the Alexandria database"}, "values": {"refractive_index_at_long_wavelengths": 3.25, "electronic_permittivity": 10.5, "refractive_index_at_589_nm": 3.71, "refractive_index_at_589_nm_by_polarisation": {"across c": 3.41, "along c": 4.26}, "birefringence_at_long_wavelengths": 0.14, "birefringence_at_589_nm": 0.911, "abbe_number": null, "onset_of_direct_absorption_at_1_per_μm_eV": 1.41, "onset_above_band_gap_eV": 0.18, "onset_of_direct_absorption_at_10_per_μm_eV": 1.66, "direct_absorption_at_589_nm_per_μm": 36, "efficiency_of_an_ideal_solar_cell_0.5_μm_thick_by_direct_absorption_percent": 28.1}, "ground_state": {"method": "r²SCAN", "program": "dft", "energy_above_hull_meV_per_atom": 12, "magnetic_order": "antiferromagnetic"}, "notes_on_the_results": {"notes": ["Every transition is moved up by 0.83 eV, which makes the least direct gap 1.33 eV, as in HSE06. The band gap in HSE06 is 1.23 eV, and without phonons nothing is absorbed between the two.", "The transition across r²SCAN's least direct gap is forbidden or nearly so: its Kane energy 2|p|²/m is under 0.01 eV. The first transition at that point whose mean Kane energy is 1 eV or more lies 2.55 eV higher.", "Some polarisation reaches 1 per μm at 1.39 eV, and at 1.57 eV all of them do, a spread of 0.18 eV. By axis, it is first reached at 1.42 eV across c and 1.40 eV along c.", "Up to 8 eV, the mean ε₂, smoothed by 0.1 eV, has peaks of 12 at 2.1 eV and 9.3 at 5.3 eV.", "Light of 589 nm lies above the direct gap, so the index there is the real part of a complex one, which we haven't tested and which can change fast with the wavelength. The mean index doesn't rise from 656 nm to 486, where it is 4.02 and 3.13, so it has no Abbe number.", "Sunlight (AM1.5G) offers 38.5 mA/cm² above the band gap of 1.23 eV, of which a film 500 nm thick on a mirror, with no reflection at its front, absorbs 32.7 by direct transitions. With only the radiative loss of a perfect absorber with that gap, a film's efficiency would be 28.1%. That is as uncertain as the absorption near the edge.", "The shift exceeds the gap that it corrects, so the strength of the absorption near the edge is uncertain. Where that absorption is strong, the index is uncertain too, even at long wavelengths. In a magnet one shift for all transitions is crude, and those within an ion's own shell, which colour many such crystals, are missing.", "The order of its spins splits polarisations that the given structure makes alike, so the spread of the onsets is unsure, and the birefringence may owe something to that order.", "The remaining notes are on the crystal's structure and ground state.", "Another structure of this formula, one from the Materials Project in space group I-4, lies 10 meV per atom below the crystal.", "Without a U, the gap in r²SCAN of a compound with moments on an open d shell can be several times too narrow."]}, "run_times": {"this_property": ["HSE06 single point with band energies (16 atoms, 25 k-points, bands at 8 k-points, spin-polarised): 2.7 min on 16 vCPUs (Intel Xeon).", "r²SCAN single point with independent-particle optics (16 atoms, 120 k-points, 60-point k-mesh for the optics, 208 bands, k·p interpolation between the k-points, spin-polarised): 2.8 min on 16 vCPUs (Intel Xeon).", "r²SCAN single point with independent-particle optics (16 atoms, 120 k-points, 1 k-point for the optics, 34 empty bands, spin-polarised): 1.7 min on 16 vCPUs (Intel Xeon).", "Together these used 1.9 vCPU-hours."]}}